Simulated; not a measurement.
{"formula": "HfCoP", "space_group": "P2_1/m", "property": "Bader charges", "method": {"name": "r²SCAN, with Bader's analysis of the density", "program": "our DFT code", "known_error": "In our tests on over 100 crystals, our DFT code's and VASP's mean charges of an element differed by 0.01 e in the median, and by about 0.3 e at most, in perchlorates, where our DFT code's match a calculation with all the electrons."}, "notes": ["Sites are numbered by element in the order of the structure's list, and are given only where an element's atoms differ by 0.05 e or more.", "A Bader charge is not an oxidation state: in a salt it's usually smaller, and in an alloy it also counts how the atoms share the space.", "Our own script averages the atoms' charges, and gives any maximum of the density on a bond between two like atoms of a non-metal or metalloid to those atoms.", "Electrons between the atoms, as in an electride, count as an atom's unless the density has a maximum there.", "The values leave out spin–orbit coupling.", "The remaining notes are on the crystal's structure and ground state.", "r²SCAN puts the magnetic metals Cr, Fe and Co too low in energy beside many of their compounds, so one that has been made can seem unstable, most of all where that element is among its competing phases."], "caution": "The crystal's structure or ground state is in some doubt; see the notes after the results.", "structure": {"cell": {"a": 6.179, "b": 3.67, "c": 10.657, "beta": 90.16}, "sites": [["Hf", "2e", 0.0211, 0.25, 0.1221], ["Hf", "2e", 0.1555, 0.25, 0.4226], ["Hf", "2e", 0.5227, 0.25, 0.2066], ["Co", "2e", 0.1403, 0.25, 0.7054], ["Co", "2e", 0.5065, 0.25, 0.5901], ["Co", "2e", 0.641, 0.25, 0.9587], ["P", "2e", 0.2717, 0.25, 0.9241], ["P", "2e", 0.7259, 0.25, 0.4147], ["P", "2e", 0.771, 0.25, 0.7486]], "relaxed_in": "r²SCAN", "starting_structure": "a calculated one from the Alexandria database"}, "values": {"mean_charges_e": {"Hf": 1.64, "Co": -0.25, "P": -1.39}, "charges_of_unlike_sites_e": {"Co1": -0.28, "Co2": -0.19, "Co3": -0.27, "P1": -1.39, "P2": -1.26, "P3": -1.52}, "mean_basin_volumes_Å3": {"Hf": 12.3, "Co": 11.7, "P": 16.2}}, "ground_state": {"method": "r²SCAN", "program": "our DFT code", "energy_above_hull_meV_per_atom": 33, "magnetic_order": "none"}, "notes_on_the_results": {"notes": ["The remaining notes are on the crystal's structure and ground state.", "The crystal lies 33 meV per atom above another structure of this formula, one from the Materials Project in space group Pnma."]}, "run_times": {"this_property": ["Our DFT code, r²SCAN single point with Bader charges (18 atoms, 360 k-points): 55 s on 16 vCPUs (Intel Xeon)."]}}